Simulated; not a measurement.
{"material": "amorphous SiO₂/largely crystalline HfO₂ with an oxide layer of 50% Sc and 50% Zr", "family": "dipole layers between amorphous silica and largely crystalline hafnia", "design": {"dopant": "Sc", "codopant": "Zr", "share": 50}, "added_cations_1e14_per_cm2": {"Sc": 3.63, "Zr": 3.63}, "method": "Learned potentials made this structure. NEP89 quenched the two films, and PET-MAD relaxed them, and then, with every mass set to 25 u, melted the middle of the stack at 5000 K, held it at 3200 K for 4.5 ps, cooled it to 1400 K in 9 ps and then to 100 K, and relaxed it. r²SCAN at 500 eV (PAW, Γ point, dipole correction) then relaxed it for up to 12 steps, towards 0.12 eV/Å. Atoms tagged 0 stayed where the potentials put them, and those tagged 2 moved as one body. The undoped stacks' and crystalline oxides' values were calculated beforehand in the DFT code, with the same PAW files. A threshold shift is the vacuum step of a blank, which is the same stack with a layer of HfO₂, less this stack's.", "check_against_measurements": "This method missed its check: for six elements, differences between mean shifts were 0.32 V off, where 0.25 was allowed and predicting no change gives 0.44. That supports a large change's direction, and not its size. The other quantities are unchecked. Measured with Sc alone, in other stacks: −0.05 V for a whole film of its oxide, with fixed charge taken out (Adachi et al., ECS Transactions 11(4), 157, 2007). No measured shift was compared for Zr.", "limits": "There is no silicon channel, gate metal or fixed charge, and the layer was put at the interface by hand. The potentials have no explicit long-range electrostatics. PET-MAD's energies favour large dipoles more than r²SCAN's do, so it probably exaggerates differences between layers. The slab's free faces can set its gap. The melt's height is fixed by an assumed volume for each oxide, which the added thickness mostly repeats.", "note": "This is one small glass. Its step scatters from glass to glass by 0.6 to 1.2 V, depending on the layer, so only the mean of many is a prediction. A state's shares are as the DFT code divides it among the atoms, and another division would give other shares.", "zero_of_the_shifts": "The blank only adds HfO₂ to HfO₂, which should shift nothing, yet its vacuum step lies 0.26 ± 0.05 V from that of the stack with no layer, for an unknown cause. So the zero of these shifts is unsure by about that much, and those from the blank were mostly more negative than the measured ones. This layer's mean shift is negative from the blank and positive from the stack with no layer, so the calculation doesn't show which way it moves a threshold.", "threshold_shift_of_all_cells_V": {"mean": -0.01, "standard_error": 0.059, "cells": 127, "mean_from_the_stack_with_no_layer": 0.251}, "r2SCAN": {"vacuum_step_hafnia_less_silica_eV": -2.259, "slab_gap_eV": 3.519, "highest_filled_state_shares": {"O": 0.95, "Si": 0.04, "Hf": 0.0, "Sc": 0.02, "Zr": 0.0}, "lowest_empty_state_shares": {"O": 0.37, "Si": 0.0, "Hf": 0.39, "Sc": 0.01, "Zr": 0.23}, "threshold_shift_V": 0.666, "largest_force_left_eV_per_angstrom": 0.056, "dopants": {"Sc": {"effective_coordination_number": 4.17, "oxygen_bond_angstrom": 2.037, "share_of_its_oxygens_on_Si": 0.56, "share_of_its_oxygens_on_Hf": 0.61}, "Zr": {"effective_coordination_number": 6.08, "oxygen_bond_angstrom": 2.111, "share_of_its_oxygens_on_Si": 0.23, "share_of_its_oxygens_on_Hf": 0.77}}, "Si_O_Si_bridges": 39, "oxygens_on_one_Si": 18, "O_O_bonds": 0}, "structure_from_the_learned_potentials": {"cell_angstrom": [10.5, 10.5, 29.0], "elements": "O O O Si O O Si O O Si Si Si O O Si Si O Si O Si O Si Si Si O O Si O Si O O O Si Si O O Si O O Si O O Si O O O O O O O O O O Si O Si Si O O Si O O O O O O O O Si O O O O O O O Hf Hf Hf Hf Hf Hf O Hf O Hf O O O O Hf O Hf O O O Hf O O Hf O O O O O O Hf Hf O O O O Hf Hf O O O O O O O O O O Hf O O O O O Hf Hf Hf Hf O Hf O Hf O O O O O Hf Sc O O O Zr O O O Sc O Zr O O Sc Zr Zr O Sc O O O O", "tags": "1001000010000011101111011111001000101000010000101111001100011000011101012112222121111112122211222211221111112121212121112122212122112222121212211111111111111111111111", "positions_angstrom": [[0.333, 0.838, 16.238], [1.394, 6.51, 7.485], [8.62, 4.161, 5.227], [0.943, 3.953, 13.104], [8.257, 10.079, 8.767], [5.277, 7.773, 5.699], [3.845, 8.242, 6.267], [9.301, 0.424, 6.666], [5.225, 7.983, 10.458], [4.896, 7.31, 8.978], [1.675, 0.043, 8.853], [8.517, 4.153, 8.355], [9.757, 8.275, 7.399], [2.667, 0.768, 7.816], [8.421, 10.297, 10.388], [6.199, 1.295, 11.259], [9.654, 6.709, 12.186], [6.628, 7.547, 6.553], [4.275, 5.979, 9.756], [3.292, 1.29, 10.928], [3.796, 2.306, 9.789], [4.825, 7.908, 16.32], [4.367, 3.67, 6.27], [9.275, 5.829, 13.49], [6.921, 10.384, 11.059], [1.07, 8.429, 11.714], [10.217, 7.792, 11.126], [8.587, 6.693, 14.679], [2.022, 5.938, 6.102], [6.277, 7.185, 8.12], [9.122, 8.969, 10.971], [3.202, 4.806, 6.136], [3.911, 0.792, 6.805], [8.727, 9.536, 7.317], [6.338, 2.198, 9.858], [3.847, 7.892, 7.871], [9.881, 0.276, 15.02], [3.892, 2.138, 5.847], [4.679, 3.568, 7.859], [0.535, 7.675, 8.205], [0.061, 2.708, 6.396], [0.063, 3.399, 11.922], [7.195, 4.681, 5.898], [7.486, 8.92, 6.485], [1.434, 8.998, 8.449], [0.747, 5.16, 5.385], [3.237, 1.735, 16.393], [3.81, 9.864, 6.024], [0.023, 7.144, 9.655], [9.072, 1.185, 10.82], [3.395, 8.813, 16.465], [2.2, 1.707, 12.042], [7.202, 4.192, 7.436], [10.064, 4.243, 6.047], [0.107, 5.026, 14.032], [4.737, 6.571, 11.255], [5.148, 2.332, 8.788], [7.341, 6.294, 5.836], [0.371, 0.977, 8.652], [1.533, 1.114, 13.396], [2.496, 0.032, 10.251], [2.702, 7.331, 5.513], [9.688, 4.899, 7.498], [8.979, 2.593, 8.472], [5.714, 4.137, 5.42], [2.302, 4.692, 12.753], [3.729, 7.003, 12.453], [8.35, 4.558, 9.878], [9.943, 1.676, 7.52], [5.746, 5.537, 11.969], [5.21, 1.019, 7.801], [4.919, 9.866, 18.218], [10.05, 0.891, 23.773], [8.405, 0.902, 15.156], [10.049, 9.691, 20.052], [1.3, 3.284, 21.757], [3.053, 4.701, 22.238], [1.3, 2.039, 23.344], [8.306, 7.283, 23.348], [8.056, 2.592, 16.166], [6.552, 4.702, 22.237], [6.652, 0.454, 18.318], [9.937, 9.148, 15.382], [8.288, 8.325, 19.605], [6.56, 7.156, 19.847], [3.225, 5.586, 14.282], [6.136, 1.742, 16.855], [8.312, 8.533, 21.765], [3.025, 4.16, 20.115], [1.302, 5.812, 21.957], [10.053, 9.948, 22.251], [1.304, 8.533, 21.764], [1.34, 8.393, 16.034], [6.252, 8.63, 15.968], [10.056, 8.58, 23.727], [3.052, 8.582, 23.721], [8.302, 2.037, 23.343], [3.05, 3.334, 23.713], [8.33, 9.628, 17.998], [9.968, 5.678, 18.195], [10.051, 3.332, 23.718], [4.801, 0.563, 21.954], [3.001, 9.701, 20.069], [8.49, 1.659, 18.016], [1.332, 9.539, 17.977], [3.894, 1.661, 19.099], [3.131, 0.349, 17.842], [1.228, 3.251, 19.668], [4.803, 5.816, 21.95], [10.107, 7.15, 19.591], [6.549, 3.333, 23.708], [8.207, 4.4, 18.062], [3.05, 9.95, 22.247], [6.528, 5.722, 18.405], [3.056, 6.139, 23.766], [6.571, 4.506, 20.099], [8.304, 0.56, 21.958], [10.029, 4.499, 20.059], [0.57, 6.976, 17.074], [6.56, 1.946, 19.7], [3.051, 0.893, 23.769], [5.118, 7.185, 17.805], [1.299, 0.561, 21.96], [4.799, 3.29, 21.754], [6.551, 9.951, 22.246], [6.675, 9.686, 20.09], [6.553, 6.14, 23.765], [3.036, 7.207, 19.578], [8.307, 3.284, 21.756], [8.304, 5.813, 21.954], [1.44, 8.292, 19.686], [4.812, 3.243, 19.638], [4.8, 2.039, 23.338], [4.805, 7.286, 23.344], [10.052, 6.138, 23.77], [10.053, 4.699, 22.242], [6.773, 3.778, 15.266], [1.303, 7.284, 23.349], [8.286, 4.635, 12.963], [6.554, 8.582, 23.718], [9.876, 3.359, 16.133], [4.803, 8.538, 21.762], [6.549, 0.893, 23.767], [4.73, 8.337, 19.612], [2.502, 8.552, 12.889], [8.177, 6.93, 17.768], [1.362, 2.619, 14.165], [2.378, 10.336, 13.912], [6.359, 4.124, 13.231], [5.157, 4.258, 17.873], [1.43, 1.722, 18.296], [10.057, 1.932, 19.922], [8.146, 8.073, 15.982], [4.583, 6.712, 15.279], [8.307, 3.049, 19.655], [1.958, 7.378, 14.471], [4.568, 4.019, 14.153], [4.734, 3.228, 16.073], [10.182, 0.496, 18.44], [1.342, 2.95, 16.342], [10.482, 0.589, 13.546], [8.817, 3.107, 11.177], [4.677, 0.911, 11.703], [6.849, 2.389, 12.29], [2.694, 4.384, 15.834], [0.991, 4.322, 17.991]]}, "structure_after_r2SCAN": {"cell_angstrom": [10.5, 10.5, 29.0], "elements": "O O O Si O O Si O O Si Si Si O O Si Si O Si O Si O Si Si Si O O Si O Si O O O Si Si O O Si O O Si O O Si O O O O O O O O O O Si O Si Si O O Si O O O O O O O O Si O O O O O O O Hf Hf Hf Hf Hf Hf O Hf O Hf O O O O Hf O Hf O O O Hf O O Hf O O O O O O Hf Hf O O O O Hf Hf O O O O O O O O O O Hf O O O O O Hf Hf Hf Hf O Hf O Hf O O O O O Hf Sc O O O Zr O O O Sc O Zr O O Sc Zr Zr O Sc O O O O", "tags": "1001000010000011101111011111001000101000010000101111001100011000011101012112222121111112122211222211221111112121212121112122212122112222121212211111111111111111111111", "positions_angstrom": [[0.411, 1.181, 16.104], [1.394, 6.51, 7.485], [8.62, 4.161, 5.227], [1.178, 4.176, 12.913], [8.257, 10.079, 8.767], [5.277, 7.773, 5.699], [3.845, 8.242, 6.267], [9.301, 0.424, 6.666], [5.219, 8.163, 10.363], [4.896, 7.31, 8.978], [1.675, 0.043, 8.853], [8.517, 4.153, 8.355], [9.757, 8.275, 7.399], [2.667, 0.768, 7.816], [8.466, 10.374, 10.369], [6.25, 1.372, 11.27], [9.61, 6.797, 12.123], [6.628, 7.547, 6.553], [4.385, 6.024, 9.871], [3.347, 1.285, 10.901], [3.799, 2.317, 9.776], [4.998, 8.258, 16.121], [4.367, 3.67, 6.27], [9.426, 5.908, 13.449], [7.002, 10.467, 11.116], [1.118, 8.433, 11.658], [10.235, 7.844, 11.08], [8.781, 6.774, 14.662], [2.022, 5.938, 6.102], [6.277, 7.185, 8.12], [9.21, 9.072, 10.949], [3.202, 4.806, 6.136], [3.911, 0.792, 6.805], [8.727, 9.536, 7.317], [6.345, 2.21, 9.841], [3.847, 7.892, 7.871], [9.881, 0.656, 14.927], [3.892, 2.138, 5.847], [4.679, 3.568, 7.859], [0.535, 7.675, 8.205], [0.061, 2.708, 6.396], [0.295, 3.591, 11.751], [7.195, 4.681, 5.898], [7.486, 8.92, 6.485], [1.434, 8.998, 8.449], [0.747, 5.16, 5.385], [3.4, 2.083, 16.178], [3.81, 9.864, 6.024], [0.024, 7.137, 9.646], [9.127, 1.262, 10.798], [3.612, 9.206, 16.26], [2.291, 1.728, 12.024], [7.202, 4.192, 7.436], [10.064, 4.243, 6.047], [0.379, 5.263, 13.864], [4.89, 6.798, 11.27], [5.148, 2.332, 8.788], [7.341, 6.294, 5.836], [0.371, 0.977, 8.652], [1.541, 1.332, 13.383], [2.518, 0.024, 10.262], [2.702, 7.331, 5.513], [9.688, 4.899, 7.498], [8.979, 2.593, 8.472], [5.714, 4.137, 5.42], [2.544, 4.908, 12.596], [3.862, 7.254, 12.435], [8.362, 4.555, 9.887], [9.943, 1.676, 7.52], [6.033, 5.935, 11.997], [5.21, 1.019, 7.801], [5.159, 10.338, 18.028], [10.288, 1.409, 23.584], [8.44, 1.331, 15.107], [10.302, 10.195, 19.888], [1.539, 3.802, 21.568], [3.291, 5.219, 22.05], [1.538, 2.556, 23.156], [8.544, 7.801, 23.159], [8.194, 3.086, 16.047], [6.791, 5.22, 22.049], [6.87, 0.964, 18.204], [9.98, 9.526, 15.19], [8.518, 8.817, 19.423], [6.789, 7.664, 19.668], [3.315, 5.928, 14.166], [6.29, 2.231, 16.764], [8.55, 9.05, 21.577], [3.246, 4.664, 19.927], [1.54, 6.33, 21.769], [10.291, 10.465, 22.062], [1.542, 9.051, 21.576], [1.559, 8.948, 15.776], [6.434, 8.914, 15.698], [10.294, 9.098, 23.539], [3.29, 9.099, 23.532], [8.54, 2.554, 23.154], [3.288, 3.852, 23.525], [8.551, 10.147, 17.879], [10.201, 6.218, 17.974], [10.289, 3.85, 23.53], [5.039, 1.081, 21.766], [3.231, 10.225, 19.875], [8.685, 2.162, 17.883], [1.565, 10.022, 17.792], [4.123, 2.184, 18.873], [3.36, 0.797, 17.684], [1.448, 3.762, 19.465], [5.042, 6.334, 21.761], [10.348, 7.667, 19.397], [6.788, 3.851, 23.52], [8.418, 4.878, 17.839], [3.288, 10.468, 22.058], [6.745, 6.204, 18.225], [3.295, 6.657, 23.578], [6.811, 5.03, 19.918], [8.542, 1.077, 21.77], [10.258, 5.028, 19.874], [0.761, 7.508, 16.859], [6.789, 2.472, 19.567], [3.29, 1.411, 23.581], [5.324, 7.649, 17.647], [1.538, 1.079, 21.771], [5.037, 3.807, 21.566], [6.789, 10.468, 22.058], [6.894, 10.193, 19.93], [6.792, 6.657, 23.577], [3.268, 7.722, 19.422], [8.546, 3.802, 21.568], [8.542, 6.33, 21.766], [1.669, 8.803, 19.497], [5.039, 3.743, 19.459], [5.038, 2.557, 23.15], [5.043, 7.803, 23.156], [10.29, 6.655, 23.582], [10.291, 5.217, 22.054], [6.866, 4.234, 15.163], [1.542, 7.802, 23.16], [8.505, 4.624, 12.999], [6.793, 9.099, 23.53], [10.046, 3.714, 15.91], [5.041, 9.056, 21.574], [6.787, 1.41, 23.578], [4.967, 8.828, 19.423], [2.597, 8.814, 12.686], [8.396, 7.424, 17.612], [1.552, 2.88, 14.043], [2.191, 10.464, 14.013], [6.476, 4.365, 13.125], [5.368, 4.759, 17.717], [1.64, 2.2, 18.108], [10.288, 2.449, 19.742], [8.324, 8.358, 15.72], [4.705, 6.988, 15.186], [8.546, 3.574, 19.474], [2.111, 7.724, 14.342], [4.692, 4.345, 14.019], [4.875, 3.648, 15.95], [10.382, 0.979, 18.278], [1.491, 3.32, 16.182], [10.447, 1.008, 13.442], [8.978, 3.18, 11.188], [4.725, 0.906, 11.682], [6.842, 2.53, 12.268], [2.86, 4.726, 15.738], [1.13, 4.769, 17.773]]}, "run_times": ["melt and quench of 2 cells with the learned potential PET-MAD, 64 runs (166 atoms): 2,042 to 5,586 s each on 4 vCPUs (AMD EPYC, Intel Xeon).", "r²SCAN relaxation, 128 runs (166 atoms): 121 to 901 s each on 16 vCPUs (AMD EPYC, Intel Xeon).", "HSE06 single point, 4 runs (166 atoms): 577 to 1,641 s each on 16 vCPUs (AMD EPYC, Intel Xeon)."]}